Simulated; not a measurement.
{"series": "Au on Zn's site in different crystals", "what_changes": "the host, in order of its band gap", "about": "These values are gathered from the members' own records, and the series may have further members that aren't given here. A pair of members is compared in the methods that have both. The methods disagree on it if two put it in opposite orders, each by more than any stated margin, and it's otherwise too close to tell if one is within that margin. Signs are counted likewise. A percentage is null where the mean size is within the margin. Agreement between methods doesn't show that they're right.", "quantities": [{"quantity": "the donor level, at which it stops being positive, in eV below the conduction-band bottom", "methods_and_checks": ["Each member is one guest atom in a supercell at one k-point, corrected for the cell's size, and usually by a larger cell in r²SCAN, which in narrow gaps has four. With VASP its structures were searched for in PBEsol and relaxed in r²SCAN, with rVV10 where that is named. The hybrids HSE06 and DD-RSH-CAM, in our DFT code, start mainly from those and from each other's, and r²SCAN's levels are set against HSE06's band edges, so the three aren't independent. Spin–orbit coupling is left out. Where an element has several sites, members may be on different ones. A value that isn't settled is left out, and the members' own records have further doubts. On 104 measured levels r²SCAN was 14% of the gap off on average, which passed our mark. It missed on 3d metals on a site and in Ge. On 105 measured levels HSE06 was 13% of the gap off on average, which passed our mark. It missed on 3d metals on a site, on interstitials and in Ge. On 98 measured levels DD-RSH-CAM was 16% of the gap off on average, which passed our mark. It missed on 3d metals on a site, on interstitials, in Ge, on single acceptors, on interstitial hydrogen and on 3d metals. The tests of the method as it's run here weren't blind: the calculation, and our rules for which values count, were refined after results on those cases had been seen, though nothing was fitted to them. In earlier blind tests against measurement, all three passed our mark on hydrogen and missed it on single donors, and r²SCAN passed it on 3d metals and missed it on single acceptors. A level in the gap is never negative, so the tally of signs says nothing here."], "members": [{"member": "ZnO (P6_3mc)", "note": "It was also given starting structures that our other runs suggested, which other members may have lacked.", "r²SCAN": 1.72, "HSE06": 1.45, "DD-RSH-CAM": 1.95}, {"member": "ZnInGaO4 (R3m)", "r²SCAN": 0.98, "HSE06": 1.04, "DD-RSH-CAM": 1.68}, {"member": "ZnTe (F-43m)", "note": "None was found in r²SCAN+rVV10. None is counted, though there may be one, in HSE06. It isn't settled in DD-RSH-CAM."}, {"member": "ZnSe (F-43m)", "note": "None is counted, though there may be one, in r²SCAN.", "HSE06": 2.25, "DD-RSH-CAM": 2.68}, {"member": "MgZn7Se8 (F-43m)", "note": "None is counted, though there may be one, in r²SCAN.", "HSE06": 2.35, "DD-RSH-CAM": 2.84}, {"member": "Zn2SnO4 (P4_122)", "HSE06": 2.5, "DD-RSH-CAM": 3.04}, {"member": "MgZn3Se4 (P-43m)", "note": "None is counted, though there may be one, in r²SCAN.", "HSE06": 2.49, "DD-RSH-CAM": 2.95}, {"member": "Zn4SeS3 (P-43m)", "note": "It isn't settled in r²SCAN.", "HSE06": 2.78, "DD-RSH-CAM": 3.15}, {"member": "MgZnSe2 (P-4m2)", "r²SCAN+rVV10": 2.51, "HSE06": 2.65, "DD-RSH-CAM": 3.13}, {"member": "MgZnO2 (Pmc2_1)", "note": "It was also given starting structures that our other runs suggested, which other members may have lacked.", "r²SCAN": 2.31, "HSE06": 2.22, "DD-RSH-CAM": 3.0}, {"member": "ZnS (F-43m)", "note": "It isn't settled in r²SCAN.", "HSE06": 3.09, "DD-RSH-CAM": 3.47}]}, {"quantity": "the acceptor level, at which it turns negative, in eV above the valence-band top", "methods_and_checks": ["Each member is one guest atom in a supercell at one k-point, corrected for the cell's size, and usually by a larger cell in r²SCAN, which in narrow gaps has four. With VASP its structures were searched for in PBEsol and relaxed in r²SCAN, with rVV10 where that is named. The hybrids HSE06 and DD-RSH-CAM, in our DFT code, start mainly from those and from each other's, and r²SCAN's levels are set against HSE06's band edges, so the three aren't independent. Spin–orbit coupling is left out. Where an element has several sites, members may be on different ones. A value that isn't settled is left out, and the members' own records have further doubts. On 104 measured levels r²SCAN was 14% of the gap off on average, which passed our mark. It missed on 3d metals on a site and in Ge. On 105 measured levels HSE06 was 13% of the gap off on average, which passed our mark. It missed on 3d metals on a site, on interstitials and in Ge. On 98 measured levels DD-RSH-CAM was 16% of the gap off on average, which passed our mark. It missed on 3d metals on a site, on interstitials, in Ge, on single acceptors, on interstitial hydrogen and on 3d metals. The tests of the method as it's run here weren't blind: the calculation, and our rules for which values count, were refined after results on those cases had been seen, though nothing was fitted to them. In earlier blind tests against measurement, all three passed our mark on hydrogen and missed it on single donors, and r²SCAN passed it on 3d metals and missed it on single acceptors. A level in the gap is never negative, so the tally of signs says nothing here."], "members": [{"member": "ZnO (P6_3mc)", "note": "It was also given starting structures that our other runs suggested, which other members may have lacked.", "r²SCAN": 1.65, "HSE06": 1.53, "DD-RSH-CAM": 2.5}, {"member": "ZnInGaO4 (R3m)", "r²SCAN": 2.43, "HSE06": 2.43, "DD-RSH-CAM": 3.51}, {"member": "ZnTe (F-43m)", "note": "A spread carrier makes it less sure in HSE06. It isn't settled in DD-RSH-CAM.", "r²SCAN+rVV10": 0.32, "HSE06": 0.42}, {"member": "ZnSe (F-43m)", "note": "It rests on a trapped carrier's orbital in r²SCAN.", "r²SCAN": 1.03, "HSE06": 0.8, "DD-RSH-CAM": 1.02}, {"member": "MgZn7Se8 (F-43m)", "note": "It rests on a trapped carrier's orbital in r²SCAN.", "r²SCAN": 1.09, "HSE06": 0.87, "DD-RSH-CAM": 1.11}, {"member": "Zn2SnO4 (P4_122)", "r²SCAN": 2.15, "HSE06": 2.05, "DD-RSH-CAM": 3.0}, {"member": "MgZn3Se4 (P-43m)", "note": "It rests on a trapped carrier's orbital in r²SCAN.", "r²SCAN": 1.17, "HSE06": 0.89, "DD-RSH-CAM": 1.14}, {"member": "Zn4SeS3 (P-43m)", "note": "It rests on a trapped carrier's orbital in r²SCAN.", "r²SCAN": 1.2, "HSE06": 1.0, "DD-RSH-CAM": 1.32}, {"member": "MgZnSe2 (P-4m2)", "r²SCAN+rVV10": 1.12, "HSE06": 1.03, "DD-RSH-CAM": 1.33}, {"member": "MgZnO2 (Pmc2_1)", "note": "It was also given starting structures that our other runs suggested, which other members may have lacked.", "r²SCAN": 2.22, "HSE06": 2.15, "DD-RSH-CAM": 3.4}, {"member": "ZnS (F-43m)", "note": "It rests on a trapped carrier's orbital in r²SCAN.", "r²SCAN": 1.3, "HSE06": 1.06, "DD-RSH-CAM": 1.4}], "agreement": {"margin": 0.05, "all methods": {"on_each_member's_sign": {"agree": 11, "disagree": 0}, "on_each_pair's_order": {"agree": 42, "disagree": 0, "too_close_to_tell": 4}}, "DD-RSH-CAM against HSE06": {"on_each_member's_sign": {"agree": 10, "disagree": 0}, "on_each_pair's_order": {"agree": 42, "disagree": 0, "too_close_to_tell": 3}, "mean_difference": 0.592, "mean_absolute_difference_as_percent_of_the_mean_size": 42.9, "mean_absolute_difference_in_changes_between_members_as_percent_of_their_mean_size": 66.7}, "r²SCAN against HSE06": {"on_each_member's_sign": {"agree": 9, "disagree": 0}, "on_each_pair's_order": {"agree": 34, "disagree": 0, "too_close_to_tell": 2}, "mean_difference": 0.162, "mean_absolute_difference_as_percent_of_the_mean_size": 11.4, "mean_absolute_difference_in_changes_between_members_as_percent_of_their_mean_size": 15.1}, "r²SCAN+rVV10 against HSE06": {"on_each_member's_sign": {"agree": 2, "disagree": 0}, "on_each_pair's_order": {"agree": 1, "disagree": 0}, "mean_difference": -0.005, "mean_absolute_difference_as_percent_of_the_mean_size": 13.1, "mean_absolute_difference_in_changes_between_members_as_percent_of_their_mean_size": 31.1}}}, {"quantity": "formation energy from the elements at 0 K, with the Fermi level in mid-gap, in eV", "methods_and_checks": ["The guest comes from its element at 0 K, and any atom that it replaces returns to its own, so no compound limits their chemical potentials. The Fermi level is in the middle of HSE06's gap, and each method has its own lowest charge there. The elements have r²SCAN's structures and magnetic orders in each method, but for weak moments and moves worth under 0.05 eV, and any change that r²SCAN found in a larger supercell is added in each. Unless it's noted otherwise, the r²SCAN and rev-vdW-DF2 values are VASP's, shifted by our DFT code's difference from it on single points in r²SCAN. The HSE06 value comes from the same code and supercells as its levels, with no dispersion forces. The rev-vdW-DF2 value comes from single points in VASP on r²SCAN's structures and spins, at each charge within 0.5 eV of the lowest in r²SCAN. HSE06's and rev-vdW-DF2's formation energies haven't been checked against measurements."], "members": [{"member": "ZnO (P6_3mc)", "note": "It was also given starting structures that our other runs suggested, which other members may have lacked.", "r²SCAN": 5.05, "HSE06": 5.46, "rev-vdW-DF2": 4.88}, {"member": "ZnInGaO4 (R3m)", "r²SCAN": 4.45, "HSE06": 4.74, "rev-vdW-DF2": 4.2}, {"member": "ZnTe (F-43m)", "r²SCAN+rVV10": 1.21, "HSE06": 1.15, "rev-vdW-DF2": 1.13}, {"member": "ZnSe (F-43m)", "r²SCAN": 2.41, "HSE06": 2.42, "rev-vdW-DF2": 2.31}, {"member": "MgZn7Se8 (F-43m)", "r²SCAN": 2.41, "HSE06": 2.41, "rev-vdW-DF2": 2.34}, {"member": "Zn2SnO4 (P4_122)", "r²SCAN": 5.13, "HSE06": 5.34, "rev-vdW-DF2": 5.04}, {"member": "MgZn3Se4 (P-43m)", "r²SCAN": 2.43, "HSE06": 2.4, "rev-vdW-DF2": 2.32}, {"member": "Zn4SeS3 (P-43m)", "r²SCAN": 2.56, "HSE06": 2.58, "rev-vdW-DF2": 2.43}, {"member": "MgZnSe2 (P-4m2)", "r²SCAN+rVV10": 2.43, "HSE06": 2.38, "rev-vdW-DF2": 2.31}, {"member": "MgZnO2 (Pmc2_1)", "note": "It was also given starting structures that our other runs suggested, which other members may have lacked.", "r²SCAN": 5.09, "HSE06": 5.34, "rev-vdW-DF2": 4.94}, {"member": "ZnS (F-43m)", "r²SCAN": 2.68, "HSE06": 2.71, "rev-vdW-DF2": 2.55}], "agreement": {"margin": 0.1, "all methods": {"on_each_member's_sign": {"agree": 11, "disagree": 0}, "on_each_pair's_order": {"agree": 45, "disagree": 1, "too_close_to_tell": 9}}, "rev-vdW-DF2 against HSE06": {"on_each_member's_sign": {"agree": 11, "disagree": 0}, "on_each_pair's_order": {"agree": 45, "disagree": 1, "too_close_to_tell": 9}, "mean_difference": -0.225, "mean_absolute_difference_as_percent_of_the_mean_size": 6.7, "mean_absolute_difference_in_changes_between_members_as_percent_of_their_mean_size": 13.1}, "r²SCAN against HSE06": {"on_each_member's_sign": {"agree": 9, "disagree": 0}, "on_each_pair's_order": {"agree": 30, "disagree": 0, "too_close_to_tell": 6}, "mean_difference": -0.132, "mean_absolute_difference_as_percent_of_the_mean_size": 3.7, "mean_absolute_difference_in_changes_between_members_as_percent_of_their_mean_size": 11.4}, "r²SCAN+rVV10 against HSE06": {"on_each_member's_sign": {"agree": 2, "disagree": 0}, "on_each_pair's_order": {"agree": 1, "disagree": 0}, "mean_difference": 0.055, "mean_absolute_difference_as_percent_of_the_mean_size": 3.1, "mean_absolute_difference_in_changes_between_members_as_percent_of_their_mean_size": 0.8}}}]}